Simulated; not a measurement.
{"series": "Ag adatoms on faces of Ta", "what_changes": "the face", "about": "These values are gathered from the members' own records, and the series may have further members that aren't given here. A pair of members is compared in the methods that have both. The methods disagree on it if two put it in opposite orders, each by more than any stated margin, and it's otherwise too close to tell if one is within that margin. Signs are counted likewise. A percentage is null where the mean size is within the margin. Agreement between methods doesn't show that they're right.", "quantities": [{"quantity": "barrier for hopping, in the easiest direction, in eV", "methods_and_checks": ["Plane-wave PAW in the DFT code. Sites and paths were searched on a learned potential that was corrected to each member's first method, and were converged in every semilocal one, while any hybrid's values are single points. A barrier for hopping is the highest saddle on the lowest route that was found from the adatom's lowest site to a copy of it, less that site's energy. On flat faces, mostly of metals, r²SCAN+rVV10's barriers have a median error of 26% against 87 measurements, which misses our mark of 20%."], "members": [{"member": "Ta(100)", "r²SCAN+rVV10": 0.534, "PBEsol": 0.555, "RPBE": 0.372}, {"member": "Ta(110)", "r²SCAN+rVV10": 0.283, "PBEsol": 0.297, "RPBE": 0.235}], "agreement": {"margin": 0.02, "all methods": {"on_each_member's_sign": {"agree": 2, "disagree": 0}, "on_each_pair's_order": {"agree": 1, "disagree": 0}}, "PBEsol against r²SCAN+rVV10": {"on_each_member's_sign": {"agree": 2, "disagree": 0}, "on_each_pair's_order": {"agree": 1, "disagree": 0}, "mean_difference": 0.0175, "mean_absolute_difference_as_percent_of_the_mean_size": 4.3, "mean_absolute_difference_in_changes_between_members_as_percent_of_their_mean_size": 2.8}, "RPBE against r²SCAN+rVV10": {"on_each_member's_sign": {"agree": 2, "disagree": 0}, "on_each_pair's_order": {"agree": 1, "disagree": 0}, "mean_difference": -0.105, "mean_absolute_difference_as_percent_of_the_mean_size": 25.7, "mean_absolute_difference_in_changes_between_members_as_percent_of_their_mean_size": 45.4}}}, {"quantity": "adsorption energy, in eV", "methods_and_checks": ["Plane-wave PAW in the DFT code. Sites and paths were searched on a learned potential that was corrected to each member's first method, and were converged in every semilocal one, while any hybrid's values are single points. An adsorption energy is from the clean slab and the free atom, and is negative where the atom binds. Against 26 measured adsorption energies of metal atoms, nearly all on metals, r²SCAN+rVV10's median error is 26% (0.53 eV; always guessing the measured median gives 15%), and it binds too strongly in 21. That misses our mark of 10%."], "members": [{"member": "Ta(100)", "r²SCAN+rVV10": -3.282, "PBEsol": -3.276, "RPBE": -2.439}, {"member": "Ta(110)", "r²SCAN+rVV10": -3.476, "PBEsol": -3.372, "RPBE": -2.607}], "agreement": {"margin": 0.02, "all methods": {"on_each_member's_sign": {"agree": 2, "disagree": 0}, "on_each_pair's_order": {"agree": 1, "disagree": 0}}, "PBEsol against r²SCAN+rVV10": {"on_each_member's_sign": {"agree": 2, "disagree": 0}, "on_each_pair's_order": {"agree": 1, "disagree": 0}, "mean_difference": 0.055, "mean_absolute_difference_as_percent_of_the_mean_size": 1.6, "mean_absolute_difference_in_changes_between_members_as_percent_of_their_mean_size": 50.5}, "RPBE against r²SCAN+rVV10": {"on_each_member's_sign": {"agree": 2, "disagree": 0}, "on_each_pair's_order": {"agree": 1, "disagree": 0}, "mean_difference": 0.856, "mean_absolute_difference_as_percent_of_the_mean_size": 25.3, "mean_absolute_difference_in_changes_between_members_as_percent_of_their_mean_size": 13.4}}}]}